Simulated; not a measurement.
{"formula": "Sc2Ir5AlSi2", "space_group": "P4/mbm", "property": "relaxed structure and formation energy", "method": {"name": "r²SCAN", "program": "our DFT code", "known_error": "On alloys and other crystals with few anions or none in our tests, it missed measured formation enthalpies by 0.05 eV per atom and volumes by 1.5% on average. Its competing phases and elements may have used any of our builds. Put on one zero, their energies agreed within 0.13 meV per atom in nine of ten, but about one magnetic run in fifty ended in another state."}, "notes": ["A learned potential took the relaxation's first steps, and DFT finished it. No distortion of lower symmetry was looked for, except any that an order of spins or orbitals brings, so the crystal may be unstable against one.", "The values with spin–orbit coupling rest on a further run, with no atom moved. All the others leave it out. In our tests on six compounds, our DFT code and VASP differed by 0.01 eV per atom on average in the coupling's effect on the formation energy.", "The hull is built from a list of measured and predicted phases of these elements, in the same method. Most of those were relaxed by a learned potential and then loosely by DFT, which in a few left the potential's cell as it was.", "In our tests the cohesive energies of 22 transition metals missed by 0.4 eV per atom on average, and a compound carries its elements' errors in proportion.", "The states at the Fermi level are averaged over about 0.1 eV.", "A label such as Ir1 counts that element's sites, in the structure's order.", "The formation energy is relative to hcp Sc (ferromagnetic in r²SCAN, unlike the real metal; the moments lower that metal by about 40 meV per Sc atom), fcc Ir, fcc Al and diamond Si.", "Our list of phases has no other structure of this formula, so none was compared."], "structure": {"cell": {"a": 9.393, "c": 3.416}, "sites": [["Sc", "4g", 0.1734, 0.6734, 0], ["Ir", "2c", 0, 0.5, 0.5], ["Ir", "8j", 0.0697, 0.207, 0.5], ["Al", "2a", 0, 0, 0], ["Si", "4g", 0.3733, 0.8733, 0]], "relaxed_in": "r²SCAN", "before_relaxation": {"source": "a calculated one from the Alexandria database", "space_group": "P4/mbm", "cell": {"a": 9.413, "c": 3.466}, "sites": [["Sc", "4g", 0.1728, 0.6728, 0], ["Ir", "2c", 0, 0.5, 0.5], ["Ir", "8j", 0.069, 0.2063, 0.5], ["Al", "2a", 0, 0, 0], ["Si", "4g", 0.3726, 0.8726, 0]]}}, "values": {"formation_energy_eV_per_atom": -1.008, "energy_above_hull_meV_per_atom": 45, "cohesive_energy_eV_per_atom": 6.67, "band_gap_eV": 0.0, "states_at_fermi_level_per_eV_per_atom": 0.28, "unenhanced_sommerfeld_coefficient_mJ_per_K2_per_mol_of_atoms": 0.65, "density_g_per_cm3": 12.5, "volume_Å3_per_atom": 15.07, "magnetic_order": "none", "formation_energy_with_spin_orbit_eV_per_atom": -0.986, "band_gap_with_spin_orbit_eV": 0.0, "states_at_fermi_level_with_spin_orbit_per_eV_per_atom": 0.27, "dimensions_of_bonding": 3, "is_polar": false, "nearest_neighbours_Å": {"Ir–Si": 2.38, "Sc–Si": 2.66, "Ir–Al": 2.67}, "neighbours": {"Sc": "3 Si (1 at 2.66 and 2 at 2.85 Å), 10 Ir (2 at 2.87, 4 at 2.97 and 4 at 3.06 Å) and 2 Sc at 3.42 Å", "Ir1": "4 Si at 2.40 Å, 4 Ir at 2.83 Å and 4 Sc at 2.87 Å", "Ir2": "2 Si at 2.38 Å (92° apart), 2 Al at 2.67 Å, 4 Ir (1 at 2.83, 2 at 2.90 and 1 at 2.97 Å) and 4 Sc (2 at 2.97 and 2 at 3.06 Å)", "Al": "8 Ir at 2.67 Å [cube]", "Si": "6 Ir (4 at 2.38 and 2 at 2.40 Å) and 3 Sc (1 at 2.66 and 2 at 2.85 Å)"}, "shortest_distances_of_other_pairs_Å": {"Si–Si": 3.37, "Al–Al": 3.42, "Sc–Al": 3.47, "Al–Si": 3.7}, "lowest_mixture_of_other_formulas": [{"formula": "Sc3Ir7Si4", "space_group": "C2/m", "share_of_atoms": 0.7, "formation_energy_eV_per_atom": -1.044, "structure_is_by_analogy": true}, {"formula": "ScIr4Al3", "space_group": "P4/mmm", "share_of_atoms": 0.2, "formation_energy_eV_per_atom": -1.067, "structure_is_from": "Alexandria"}, {"formula": "ScIr2Al", "space_group": "Fm-3m", "share_of_atoms": 0.1, "formation_energy_eV_per_atom": -1.095, "structure_is_from": "the Materials Project"}], "energy_above_that_mixture_meV_per_atom": 45}, "notes_on_the_results": {"notes": ["No lower state came from starting with parallel spins.", "Its electrons could fill whole bands, but these overlap the next by at least 1.96 eV."]}, "run_times": {"relaxation_and_ground_state": ["The learned potential PET-MAD, first guess at the structure, which DFT may not use (20 atoms): 13 s on 4 vCPUs (AMD EPYC).", "Our DFT code, r²SCAN single point, 4 runs (20 atoms): from 12 s (108 k-points, light settings) to 30 s (108 k-points, spin-polarised, light settings) on 4 vCPUs (Intel Xeon), summing to 84 s.", "Our DFT code, r²SCAN single point (20 atoms, 288 k-points): 14 s on 16 vCPUs (AMD EPYC).", "Our DFT code, r²SCAN relaxation, 2 runs (20 atoms): 13 s (126 k-points, 6 steps) and 17 s (288 k-points, 4 steps) on 16 vCPUs (AMD EPYC).", "Our DFT code, r²SCAN single point with band energies (20 atoms, 144 k-points, bands at 102 k-points): 13 s on 16 vCPUs (AMD EPYC).", "Our DFT code, r²SCAN single point with density of states (20 atoms, 81 k-points, 648-point k-mesh for the density of states): 16 s on 16 vCPUs (AMD EPYC).", "Our DFT code, r²SCAN+SOC single point with density of states (20 atoms, 81 k-points, 648-point k-mesh for the density of states): 55 s on 16 vCPUs (AMD EPYC).", "Together these used 41 vCPU-minutes."]}}